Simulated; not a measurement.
{"material": "amorphous SiO₂/largely crystalline HfO₂ with an oxide layer of 50% Li and 50% P", "family": "dipole layers between amorphous silica and largely crystalline hafnia", "design": {"dopant": "Li", "codopant": "P", "share": 50}, "added_cations_1e14_per_cm2": {"Li": 3.63, "P": 3.63}, "method": "Learned potentials made this structure. NEP89 quenched the two films, and PET-MAD relaxed them, and then, with every mass set to 25 u, melted the middle of the stack at 5000 K, held it at 3200 K for 4.5 ps, cooled it to 1400 K in 9 ps and then to 100 K, and relaxed it. r²SCAN at 500 eV (PAW, Γ point, dipole correction) then relaxed it for up to 12 steps, towards 0.12 eV/Å. Atoms tagged 0 stayed where the potentials put them, and those tagged 2 moved as one body. The undoped stacks' and crystalline oxides' values were calculated beforehand in the DFT code, with the same PAW files. A threshold shift is the vacuum step of a blank, which is the same stack with a layer of HfO₂, less this stack's. In trials with P alone, no chain of bonds joined the silica to the hafnia in 3 of 16 cells. The shift of such a cell is that of two separate faces with the oxide between them, and not of a bonded gate stack.", "check_against_measurements": "This method missed its check: for six elements, differences between mean shifts were 0.32 V off, where 0.25 was allowed and predicting no change gives 0.44. That supports a large change's direction, and not its size. The other quantities are unchecked. No measured shift was compared for Li. No measured shift was compared for P.", "limits": "There is no silicon channel, gate metal or fixed charge, and the layer was put at the interface by hand. The potentials have no explicit long-range electrostatics. PET-MAD's energies favour large dipoles more than r²SCAN's do, so it probably exaggerates differences between layers. The slab's free faces can set its gap. The melt's height is fixed by an assumed volume for each oxide, which the added thickness mostly repeats.", "note": "This is one small glass. Its step scatters from glass to glass by 0.6 to 1.2 V, depending on the layer, so only the mean of many is a prediction. A state's shares are as the DFT code divides it among the atoms, and another division would give other shares.", "zero_of_the_shifts": "The blank only adds HfO₂ to HfO₂, which should shift nothing, yet its vacuum step lies 0.26 ± 0.05 V from that of the stack with no layer, for an unknown cause. So the zero of these shifts is unsure by about that much, and those from the blank were mostly more negative than the measured ones.", "threshold_shift_of_all_cells_V": {"mean": -0.717, "standard_error": 0.1, "cells": 127, "mean_from_the_stack_with_no_layer": -0.445}, "r2SCAN": {"vacuum_step_hafnia_less_silica_eV": -1.109, "slab_gap_eV": 4.599, "highest_filled_state_shares": {"O": 0.95, "Si": 0.0, "Hf": 0.05, "P": 0.0, "Li": 0.0}, "lowest_empty_state_shares": {"O": 0.4, "Si": 0.0, "Hf": 0.6, "P": 0.0, "Li": 0.0}, "threshold_shift_V": -0.181, "largest_force_left_eV_per_angstrom": 0.107, "dopants": {"Li": {"effective_coordination_number": 3.06, "oxygen_bond_angstrom": 1.952, "share_of_its_oxygens_on_Si": 0.2, "share_of_its_oxygens_on_Hf": 0.5}, "P": {"effective_coordination_number": 3.93, "oxygen_bond_angstrom": 1.537, "share_of_its_oxygens_on_Si": 0.06, "share_of_its_oxygens_on_Hf": 0.75}}, "Si_O_Si_bridges": 47, "oxygens_on_one_Si": 2, "O_O_bonds": 0}, "structure_from_the_learned_potentials": {"cell_angstrom": [10.5, 10.5, 29.0], "elements": "O Si O Si O O O Si Si Si Si O O O O O O O Si O O O O O O O O Si Si O O O Si Si Si Si O O O O O Si O Si Si O O Si O O O Si Si Si O O Si O O O O O O O O O O Si Si O O Si O O O Hf Hf O O O O Hf Hf O O Hf O O O Hf Hf O Hf O O O O O O Hf Hf Hf O Hf Hf O O O O O O O O O Hf Hf Hf O O O O Hf Hf O O O Hf O O Hf O Hf Hf O Hf O O O O Hf O O O O O O P O O O O O Li Li O O O P O O Li P Li P", "tags": "00011100100010000111001100100010110000110000111000011111110011111011111012211122112222122111112111222211121111111112222122222211112121212212222211111111111111111111", "positions_angstrom": [[5.39, 8.342, 5.852], [2.246, 3.444, 5.936], [2.34, 6.485, 7.92], [3.546, 8.95, 10.936], [9.044, 5.28, 10.676], [6.245, 9.202, 12.901], [1.194, 2.421, 5.218], [0.856, 8.887, 6.434], [7.683, 4.619, 10.103], [4.861, 2.137, 6.551], [2.404, 6.354, 6.291], [0.125, 1.775, 7.544], [9.72, 9.39, 10.376], [1.341, 10.381, 5.997], [5.27, 7.155, 8.168], [6.27, 3.005, 6.562], [5.158, 4.375, 8.411], [3.062, 3.839, 9.774], [1.926, 1.16, 11.128], [5.575, 6.606, 13.025], [3.773, 2.955, 5.644], [7.704, 4.504, 8.446], [8.7, 10.22, 12.66], [3.834, 4.956, 11.955], [3.962, 6.274, 5.922], [1.108, 8.76, 8.032], [2.485, 8.049, 10.131], [6.443, 4.4, 7.415], [5.823, 9.786, 6.466], [7.312, 9.922, 5.877], [7.302, 10.338, 10.499], [1.628, 7.661, 5.696], [5.43, 5.273, 12.1], [6.345, 2.664, 11.645], [0.986, 2.712, 8.524], [5.941, 8.342, 9.023], [6.418, 5.698, 6.423], [5.719, 9.681, 8.094], [3.708, 8.463, 12.486], [3.095, 0.016, 10.968], [4.353, 1.982, 8.102], [0.433, 1.247, 6.04], [5.031, 0.62, 5.992], [8.786, 10.09, 6.43], [10.123, 9.729, 11.955], [5.032, 8.625, 10.336], [0.272, 8.582, 12.812], [1.553, 7.498, 8.934], [9.752, 8.802, 6.167], [9.444, 0.815, 5.578], [1.853, 4.984, 5.601], [2.64, 4.026, 11.331], [0.094, 5.156, 10.203], [5.064, 8.144, 13.314], [0.658, 0.526, 11.903], [2.458, 2.509, 11.929], [7.18, 10.339, 12.142], [5.142, 2.61, 10.553], [0.121, 3.906, 9.171], [8.699, 10.322, 8.045], [7.548, 8.18, 9.226], [6.366, 5.43, 10.743], [6.062, 3.883, 12.757], [0.372, 6.608, 9.559], [1.509, 1.669, 9.652], [2.088, 3.343, 7.535], [1.217, 4.826, 11.353], [8.382, 9.594, 9.488], [4.419, 3.174, 9.2], [7.631, 3.122, 10.768], [6.523, 1.3, 12.472], [5.295, 6.881, 6.566], [0.967, 7.522, 20.104], [7.861, 0.568, 23.777], [7.533, 9.318, 21.964], [4.908, 5.824, 19.686], [7.534, 0.738, 18.321], [8.942, 7.564, 19.767], [10.302, 0.572, 23.727], [5.004, 9.324, 21.768], [1.311, 2.326, 18.322], [2.271, 4.186, 18.536], [1.17, 4.067, 22.253], [2.61, 4.066, 23.779], [5.051, 7.572, 23.726], [9.007, 5.818, 23.353], [8.901, 4.178, 19.875], [7.861, 4.067, 23.782], [2.284, 2.317, 21.965], [10.194, 2.264, 19.63], [7.5, 7.602, 18.373], [0.152, 0.439, 16.85], [7.528, 4.028, 18.41], [6.092, 0.62, 20.099], [2.611, 0.566, 23.779], [8.823, 2.409, 18.121], [6.516, 9.381, 18.234], [0.88, 0.562, 20.159], [7.533, 2.319, 21.966], [3.755, 5.817, 23.354], [3.756, 9.316, 23.353], [6.42, 4.069, 22.254], [9.761, 5.96, 15.382], [10.096, 5.836, 19.667], [10.345, 9.34, 19.64], [2.283, 9.318, 21.965], [3.653, 3.994, 20.029], [3.711, 7.73, 19.853], [8.928, 5.732, 17.827], [0.894, 4.106, 20.116], [7.697, 7.138, 16.28], [6.178, 4.008, 20.064], [6.308, 2.334, 18.132], [3.565, 5.788, 18.222], [4.825, 2.335, 19.573], [1.17, 0.568, 22.254], [9.007, 2.318, 23.355], [10.302, 4.073, 23.723], [10.256, 2.325, 21.769], [6.193, 7.617, 20.083], [7.862, 7.567, 23.778], [1.171, 7.568, 22.251], [9.006, 9.317, 23.353], [2.611, 7.566, 23.777], [10.255, 9.327, 21.767], [10.254, 5.826, 21.768], [4.924, 9.372, 19.554], [4.039, 8.602, 17.404], [8.941, 0.433, 19.695], [2.343, 7.437, 18.409], [2.283, 5.816, 21.964], [2.101, 0.604, 17.537], [6.42, 7.568, 22.253], [3.738, 0.536, 18.95], [6.42, 0.567, 22.252], [3.899, 3.044, 17.753], [7.534, 5.817, 21.967], [10.302, 7.573, 23.724], [4.589, 3.518, 15.33], [3.756, 2.317, 23.355], [5.006, 2.323, 21.77], [5.051, 4.072, 23.726], [5.052, 0.569, 23.725], [5.004, 5.826, 21.769], [6.412, 5.84, 18.324], [2.913, 1.695, 15.985], [9.532, 9.943, 16.491], [1.481, 9.277, 18.308], [7.69, 4.56, 16.147], [1.012, 5.837, 18.154], [9.294, 9.013, 17.774], [2.294, 4.12, 16.336], [1.111, 9.405, 14.363], [1.182, 5.688, 15.999], [8.201, 0.219, 16.425], [4.582, 8.23, 14.911], [9.918, 9.127, 15.305], [8.542, 5.851, 16.26], [2.459, 7.29, 16.123], [2.64, 9.737, 15.665], [9.788, 7.649, 14.172], [3.434, 8.475, 15.975], [6.288, 3.921, 14.902], [3.47, 3.112, 16.211]]}, "structure_after_r2SCAN": {"cell_angstrom": [10.5, 10.5, 29.0], "elements": "O Si O Si O O O Si Si Si Si O O O O O O O Si O O O O O O O O Si Si O O O Si Si Si Si O O O O O Si O Si Si O O Si O O O Si Si Si O O Si O O O O O O O O O O Si Si O O Si O O O Hf Hf O O O O Hf Hf O O Hf O O O Hf Hf O Hf O O O O O O Hf Hf Hf O Hf Hf O O O O O O O O O Hf Hf Hf O O O O Hf Hf O O O Hf O O Hf O Hf Hf O Hf O O O O Hf O O O O O O P O O O O O Li Li O O O P O O Li P Li P", "tags": "00011100100010000111001100100010110000110000111000011111110011111011111012211122112222122111112111222211121111111112222122222211112121212212222211111111111111111111", "positions_angstrom": [[5.39, 8.342, 5.852], [2.246, 3.444, 5.936], [2.34, 6.485, 7.92], [3.555, 8.954, 10.921], [9.072, 5.27, 10.692], [6.376, 9.2, 12.755], [1.194, 2.421, 5.218], [0.856, 8.887, 6.434], [7.73, 4.603, 10.084], [4.861, 2.137, 6.551], [2.404, 6.354, 6.291], [0.125, 1.775, 7.544], [9.775, 9.382, 10.296], [1.341, 10.381, 5.997], [5.27, 7.155, 8.168], [6.27, 3.005, 6.562], [5.158, 4.375, 8.411], [3.095, 3.836, 9.775], [1.97, 1.175, 11.108], [5.675, 6.615, 12.878], [3.773, 2.955, 5.644], [7.704, 4.504, 8.446], [8.819, 10.187, 12.597], [3.892, 4.938, 11.946], [3.962, 6.274, 5.922], [1.108, 8.76, 8.032], [2.497, 8.044, 10.124], [6.443, 4.4, 7.415], [5.823, 9.786, 6.466], [7.312, 9.922, 5.877], [7.38, 10.403, 10.457], [1.628, 7.661, 5.696], [5.492, 5.253, 12.028], [6.425, 2.647, 11.597], [0.986, 2.712, 8.524], [5.941, 8.342, 9.023], [6.418, 5.698, 6.423], [5.719, 9.681, 8.094], [3.785, 8.493, 12.473], [3.126, 0.022, 10.934], [4.353, 1.982, 8.102], [0.433, 1.247, 6.04], [5.031, 0.62, 5.992], [8.786, 10.09, 6.43], [10.22, 9.706, 11.86], [5.039, 8.625, 10.326], [0.45, 8.522, 12.585], [1.553, 7.498, 8.934], [9.752, 8.802, 6.167], [9.444, 0.815, 5.578], [1.853, 4.984, 5.601], [2.68, 4.029, 11.328], [0.119, 5.153, 10.211], [5.217, 8.151, 13.167], [0.702, 0.536, 11.864], [2.5, 2.512, 11.92], [7.306, 10.364, 12.092], [5.192, 2.583, 10.538], [0.121, 3.906, 9.171], [8.699, 10.322, 8.045], [7.546, 8.191, 9.242], [6.398, 5.41, 10.658], [6.179, 3.895, 12.668], [0.378, 6.6, 9.551], [1.543, 1.683, 9.638], [2.088, 3.343, 7.535], [1.256, 4.83, 11.347], [8.407, 9.592, 9.47], [4.446, 3.164, 9.204], [7.699, 3.09, 10.7], [6.65, 1.313, 12.459], [5.295, 6.881, 6.566], [1.402, 7.534, 19.806], [8.333, 0.59, 23.457], [8.005, 9.34, 21.643], [5.353, 5.845, 19.373], [7.96, 0.754, 18.018], [9.377, 7.569, 19.447], [10.774, 0.595, 23.406], [5.476, 9.346, 21.447], [1.709, 2.37, 18.009], [2.706, 4.205, 18.233], [1.642, 4.09, 21.932], [3.082, 4.089, 23.459], [5.523, 7.594, 23.405], [9.479, 5.84, 23.032], [9.34, 4.199, 19.563], [8.333, 4.09, 23.461], [2.756, 2.34, 21.644], [10.621, 2.292, 19.315], [7.935, 7.625, 18.047], [0.537, 0.476, 16.62], [7.958, 4.04, 18.101], [6.55, 0.638, 19.775], [3.083, 0.589, 23.458], [9.24, 2.426, 17.825], [6.926, 9.392, 17.906], [1.337, 0.582, 19.814], [8.005, 2.341, 21.645], [4.227, 5.839, 23.033], [4.228, 9.338, 23.032], [6.892, 4.091, 21.933], [10.165, 5.928, 15.067], [10.528, 5.846, 19.358], [10.754, 9.36, 19.332], [2.755, 9.34, 21.644], [4.1, 4.007, 19.718], [4.159, 7.739, 19.586], [9.354, 5.752, 17.511], [1.342, 4.128, 19.81], [8.118, 7.127, 15.944], [6.631, 4.03, 19.744], [6.734, 2.35, 17.81], [3.993, 5.816, 17.934], [5.262, 2.348, 19.261], [1.642, 0.59, 21.933], [9.479, 2.34, 23.034], [10.774, 4.095, 23.402], [10.728, 2.347, 21.448], [6.65, 7.642, 19.758], [8.334, 7.59, 23.458], [1.643, 7.59, 21.93], [9.478, 9.34, 23.033], [3.083, 7.588, 23.456], [10.727, 9.349, 21.446], [10.726, 5.849, 21.447], [5.357, 9.386, 19.25], [4.368, 8.685, 17.18], [9.376, 0.456, 19.393], [2.753, 7.446, 18.171], [2.755, 5.839, 21.644], [2.49, 0.623, 17.307], [6.892, 7.59, 21.932], [4.163, 0.562, 18.694], [6.892, 0.589, 21.932], [4.308, 3.026, 17.451], [8.006, 5.839, 21.646], [10.774, 7.595, 23.403], [4.973, 3.441, 15.029], [4.228, 2.339, 23.034], [5.478, 2.346, 21.45], [5.523, 4.094, 23.405], [5.524, 0.592, 23.404], [5.476, 5.849, 21.448], [6.839, 5.863, 18.002], [3.252, 1.687, 15.711], [9.93, 9.99, 16.211], [1.858, 9.271, 18.013], [8.105, 4.548, 15.856], [1.436, 5.843, 17.853], [9.662, 9.051, 17.48], [2.718, 4.134, 16.038], [1.462, 9.364, 14.055], [1.597, 5.703, 15.71], [8.604, 0.26, 16.101], [4.921, 8.25, 14.776], [10.342, 9.163, 15.046], [8.956, 5.838, 15.957], [2.806, 7.316, 15.912], [2.953, 9.752, 15.402], [10.067, 7.633, 14.002], [3.744, 8.517, 15.771], [6.695, 3.822, 14.703], [3.852, 3.084, 15.922]]}, "run_times": ["melt and quench of 2 cells with the learned potential PET-MAD, 64 runs (164 atoms): 2,331 to 5,961 s each on 4 vCPUs (AMD EPYC, Intel Xeon).", "r²SCAN relaxation, 128 runs (164 atoms): 110 to 1,378 s each on 16 vCPUs (AMD EPYC, Intel Xeon).", "HSE06 single point, 4 runs (164 atoms): 411 to 694 s each on 16 vCPUs (AMD EPYC, Intel Xeon)."]}